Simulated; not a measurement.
{"formula": "WSF4", "space_group": "Pca2_1", "property": "refractive index and optical absorption", "method": {"name": "r²SCAN+U+rVV10 by independent particles, moved to HSE06's gap, without excitons, local fields, phonons or spin–orbit coupling", "program": "dft", "known_error": "In our tests on 54 crystals with direct gaps over 1.2 eV, it missed the refractive index measured below the gap by 3% on average, while Abbe numbers were about a quarter too high, and absorption near the edge was often only half the measured."}, "notes": ["Local fields would lower the index and the absorption most for light polarised perpendicular to its chains. If p, d or f levels of W form a band edge, spin–orbit coupling mixes them, which can brighten a weak or forbidden transition, though not one that parity forbids.", "The onsets share the error of HSE06's gap. We have no test on such crystals, and in our tests on other compounds of early transition metals HSE06 was usually wider than the measured gap, mostly an edge of absorption, by 0.4 to 1.0 eV.", "Coordinates of k are in the reciprocal axes of the conventional cell.", "The remaining notes are on the crystal's structure and ground state.", "In our tests on five chlorides and bromides, the gap in r²SCAN with a U was up to 1.5 eV too narrow. We have tested no fluoride, whose gap may be several eV too narrow.", "With spin–orbit coupling a gap in r²SCAN+U+rVV10 is usually too narrow, so it needn't be nearer the real one than the gap without."], "caution": "Some of these results are doubtful; see the notes after them.", "structure": {"cell": {"a": 16.802, "b": 5.161, "c": 9.564}, "sites": [["W", "4a", 0.1241, 0.1512, 0], ["W", "4a", 0.1547, 0.4625, 0.3911], ["S", "4a", 0.0184, 0.026, 0.0934], ["S", "4a", 0.1397, 0.562, 0.6015], ["F", "4a", 0.0629, 0.5899, 0.3104], ["F", "4a", 0.0985, 0.4805, 0.9366], ["F", "4a", 0.1115, 0.1318, 0.3836], ["F", "4a", 0.115, 0.0263, 0.8203], ["F", "4a", 0.1731, 0.3351, 0.1541], ["F", "4a", 0.2128, 0.7325, 0.3174], ["F", "4a", 0.1948, 0.8905, 0.0449], ["F", "4a", 0.2442, 0.2868, 0.898]], "relaxed_in": "r²SCAN+U+rVV10 (U = 3 eV on W)", "starting_structure": "a measured one from the Crystallography Open Database"}, "values": {"refractive_index_at_long_wavelengths": 1.87, "electronic_permittivity": 3.51, "refractive_index_at_589_nm": 1.94, "refractive_index_at_589_nm_by_polarisation": {"along a": 1.99, "along b": 1.76, "along c": 2.06}, "birefringence_at_long_wavelengths": 0.254, "birefringence_at_589_nm": 0.303, "abbe_number": 17, "onset_of_direct_absorption_at_1_per_μm_eV": 4.2, "onset_above_band_gap_eV": 0.02, "onset_of_direct_absorption_at_10_per_μm_eV": 4.26, "direct_absorption_at_589_nm_per_μm": 0, "efficiency_of_an_ideal_solar_cell_0.5_μm_thick_by_direct_absorption_percent": 0.0}, "ground_state": {"method": "r²SCAN+U+rVV10", "program": "dft", "energy_above_hull_meV_per_atom": 45, "magnetic_order": "none"}, "notes_on_the_results": {"notes": ["Every transition is moved up by 0.80 eV, which makes the least direct gap 4.19 eV, as in HSE06. That is also its band gap.", "The transition across r²SCAN+U+rVV10's least direct gap, at the zone-boundary point k = (0, 0.5, 0), is weak: its Kane energy 2|p|²/m is 0.08 eV, as a mean over polarisations (0.00 along a, 0.00 along b and 0.23 along c). The first transition at that point whose mean Kane energy is 1 eV or more lies 0.18 eV higher. But absorption is strong just above that gap, so the transition across the least direct gap doesn't describe the edge.", "The polarisations' onsets lie close together: their spread, from where one reaches 1 per μm to where all do, is 0.06 eV.", "Up to 11 eV, the mean ε₂, smoothed by 0.1 eV, has 6 peaks, of which the lowest in energy and the most prominent are 3.0 at 4.4 eV, 11 at 5.1 eV, 1.4 at 6.2 eV and 6.4 at 8.6 eV.", "Spin–orbit coupling, which is left out, narrows the least direct gap by 0.15 eV, and may move the onsets by as much.", "The remaining notes are on the crystal's structure and ground state.", "Its volume ends 6% smaller and its cell's b ends 6% shorter than in the measured structure from which it began. The calculation leaves out thermal and zero-point expansion.", "The ground state's band edges weren't searched for again with spin–orbit coupling, so its gap with that may be too wide."]}, "run_times": {"this_property": ["HSE06 single point with band energies (48 atoms, 6 k-points, bands at 6 k-points): 54 s on 32 vCPUs (AMD EPYC).", "r²SCAN+U+rVV10 single point with independent-particle optics (48 atoms, 60 k-points, 30-point k-mesh for the optics, 397 bands, k·p interpolation between the k-points): 2.2 min on 16 vCPUs (AMD EPYC).", "r²SCAN+U+rVV10 single point with independent-particle optics (48 atoms, 60 k-points, 1 k-point for the optics, 121 empty bands): 2.0 min on 16 vCPUs (AMD EPYC).", "Together these used 97 vCPU-minutes."]}}